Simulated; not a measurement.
{"material": "amorphous La₀.₉Be₀.₁O₁.₄₅ on 4H-SiC", "family": "amorphous insulators on GaN and silicon carbide", "design": {"channel": "4H-SiC", "host": "La", "guest": "Be", "share": 0.1, "nitrogen": 0}, "what": "band alignment of amorphous La₀.₉Be₀.₁O₁.₄₅ on 4H-SiC(0001)", "method": "The line-up is the mean of 10 stacks in r²SCAN, and the insulator's edges are the median of 6 vibrating cells in dielectric-dependent PBE0. All were quenched with the learned potential PET-MAD. The channel's edges are HSE06's, with spin–orbit coupling. The code is our DFT code, but for the channel's lattice and spin–orbit shift and the permittivity, which are VASP's. The interfaces are abrupt, with no interlayer. A stack has a gap if r²SCAN gives it over 0.3 eV at its one k-point. The others are averaged in, and the barriers are unsound if they are the majority. The optical permittivity is from r²SCAN in VASP.", "check_against_measurements": {"summary": "Barriers for holes were compared with 18 photoemission values from three groups, mostly of simple oxides on GaN. A change of insulator within one group's values was 0.63 eV off, against 1.03 eV for predicting no change, but among the metal oxides alone it was hardly better than predicting no change. Barriers for electrons failed the same check (1.6 eV off, no better than no change), and oxynitrides, the interface's own dipole and the other properties are unchecked.", "properties": {"barrier for holes": {"bar": "missed, with an error in a change of 0.63 eV, where 0.5 was allowed and predicting no change gives 1.03", "least_change_taken_as_resolved": "0.65 eV"}}, "failed": {"barrier for electrons": "an error in a change of 1.63 eV, against a bar of 0.50 and 1.60 for predicting no change"}}, "known_limit": "Against 12 measured cases on GaN and SiC, ten of this method's conduction edges were within about 0.8 eV, as often high as low. MgO's was about 3 eV too low, and that of an oxide of Al and Ti 1.5 eV too high. So a change in the barrier for electrons between insulators was no better than predicting none.", "caveats": ["By our own rule, a cell is partly crystallised if its cations' strongest Bragg peak is over half a perfect crystal's. Glassy ones have 0.15 to 0.4 of it, and some lie between.", "The hybrid's gaps of these glasses can miss those of real films by about 2 eV either way. Silica's is 9.9 eV against a measured 8.9 (Afanas'ev and Stesmans, 2000), and MgO's barriers on GaN are 2.3 eV for holes and 0.1 for electrons, against a measured 1.2 and 2.8 (Supardan and colleagues, 2019)."], "percent_of_stacks_with_a_gap": 100.0, "channel_gap_ev": 3.137, "values": {"electron_barrier_ev": 0.24, "hole_barrier_ev": 1.889, "insulator_gap_ev": 5.266, "density_g_cm3": 6.034, "optical_permittivity": 4.191}, "standard_errors_of_sampling": {"electron_barrier_ev": 0.148, "hole_barrier_ev": 0.142, "insulator_gap_ev": 0.036, "density_g_cm3": 0.071, "optical_permittivity": 0.052}, "partly_crystallised_but_counted_with_the_rest": {"stacks": "2 of 10", "cells_of_the_glass": "2 of 6"}, "definitions": "The barrier for holes is the channel's valence edge less the insulator's, and that for electrons is the insulator's conduction edge less the channel's. By our own rule, the glass's valence edge passes over one filled level for every 20 anions, which in oxides usually puts it 0.2 to 0.7 eV under the highest, and with nitrogen can put it further. Its conduction edge passes over up to as many empty levels that are spread over fewer than ten atoms.", "run_times": ["r²SCAN and HSE06 on the channel's crystal in our DFT code (8 atoms): 8 s on 16 vCPUs (Intel Xeon).", "melt, quench and vibrations of the glass with PET-MAD, 6 runs (93 atoms): 639 to 1,946 s each on 4 vCPUs (AMD EPYC, Intel Xeon).", "r²SCAN relaxation of the glass in our DFT code, 6 runs (93 atoms): 213 to 962 s each on 16 vCPUs (AMD EPYC).", "levels of the glass in our DFT code, once with HSE06 and twice with dielectric-dependent PBE0, 6 runs (93 atoms): 287 to 859 s each on 16 vCPUs (AMD EPYC, Intel Xeon).", "melt and quench of the insulator on the channel with PET-MAD, 10 runs (268 atoms): 669 to 3,653 s each on 16 vCPUs (AMD EPYC, Intel Xeon).", "r²SCAN relaxation of the stack in our DFT code, 10 runs (364 atoms): 246 to 548 s each on 16 vCPUs (AMD EPYC, Intel Xeon)."]}